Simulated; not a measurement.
{"material": "amorphous Ga₀.₆Ta₀.₄O₁.₁₆N₀.₅ on GaN", "family": "amorphous insulators on GaN and silicon carbide", "design": {"channel": "GaN", "host": "Ga", "guest": "Ta", "share": 0.4, "nitrogen": 0.3}, "what": "one periodic stack of amorphous Ga₀.₆Ta₀.₄O₁.₁₆N₀.₅ and GaN(0001), with two interfaces", "formula": "Ga147Ta18H18N145O57", "method": "Quenched from the melt with the learned potential PET-MAD, and partly relaxed in r²SCAN with the channel's inner planes held. The barriers use this stack's line-up, HSE06 edges for the channel, and dielectric-dependent PBE0 edges for the vibrating glass. The channel is two mirrored halves, whose backs are capped with hydrogen and face each other across a gap.", "check_against_measurements": {"summary": "Barriers for holes were compared with 18 photoemission values from three groups, mostly of simple oxides on GaN. A change of insulator within one group's values was 0.63 eV off, against 1.03 eV for predicting no change, but among the metal oxides alone it was hardly better than predicting no change. Barriers for electrons failed the same check (1.6 eV off, no better than no change), and oxynitrides, the interface's own dipole and the other properties are unchecked.", "properties": {"barrier for holes": {"bar": "missed, with an error in a change of 0.63 eV, where 0.5 was allowed and predicting no change gives 1.03", "least_change_taken_as_resolved": "0.65 eV"}}, "failed": {"barrier for electrons": "an error in a change of 1.63 eV, against a bar of 0.50 and 1.60 for predicting no change"}}, "known_limit": "Against 12 measured cases on GaN and SiC, ten of this method's conduction edges were within about 0.8 eV, as often high as low. MgO's was about 3 eV too low, and that of an oxide of Al and Ti 1.5 eV too high. So a change in the barrier for electrons between insulators was no better than predicting none.", "caveats": ["By our own rule, a cell is partly crystallised if its cations' strongest Bragg peak is over half a perfect crystal's. Glassy ones have 0.15 to 0.4 of it, and some lie between.", "The hybrid's gaps of these glasses can miss those of real films by about 2 eV either way. Silica's is 9.9 eV against a measured 8.9 (Afanas'ev and Stesmans, 2000), and MgO's barriers on GaN are 2.3 eV for holes and 0.1 for electrons, against a measured 1.2 and 2.8 (Supardan and colleagues, 2019)."], "against_photoemission": "This very pair wasn't compared. In the check's Ga₂O₃ on GaN, the insulator's conduction edge over the channel's valence edge is 0.38 eV below one group's measured value, and the barrier for holes is within 0.1 eV of one group's measured value. Nitrogen moves the valence edge, and this design may miss by another amount.", "quench_ps": 13.8, "partly_crystallised": false, "strongest_bragg_peak_of_the_cations": 0.185, "barriers_ev": {"electrons": 1.07, "holes": 0.209}, "r2scan_gap_at_one_k_point_ev": 1.975, "largest_force_left_ev_angstrom": 0.125, "structure_from_learned_potential": {"lattice_angstrom": [[9.567, 5.524, 0.0], [-9.567, 5.524, 0.0], [0.0, 0.0, 47.217]], "sites_fractional": [["Ga", 0.0017, 0.5079, 0.5949], ["Ga", 0.1685, 0.8331, 0.5928], ["Ga", 0.0092, 0.0017, 0.5919], ["Ga", 0.1751, 0.3385, 0.5935], ["Ga", 0.3333, 0.6694, 0.595], ["Ga", 0.339, 0.1704, 0.5935], ["Ga", 0.5052, 0.5187, 0.5983], ["Ga", 0.677, 0.8415, 0.5922], ["Ga", 0.5038, 0.9995, 0.5947], ["Ga", 0.6667, 0.3387, 0.5926], ["Ga", 0.8364, 0.6739, 0.5903], ["Ga", 0.8471, 0.1732, 0.5972], ["N", 0.1696, 0.6682, 0.5804], ["N", 0.3382, 0.0017, 0.5806], ["N", 0.1736, 0.1708, 0.5797], ["N", 0.3373, 0.5069, 0.5809], ["N", 0.5034, 0.8329, 0.5808], ["N", 0.5004, 0.344, 0.5818], ["N", 0.6687, 0.6719, 0.5794], ["N", 0.8434, 0.01, 0.5805], ["N", 0.6748, 0.1705, 0.5832], ["N", 0.8347, 0.5034, 0.5798], ["N", 0.0059, 0.8356, 0.5784], ["N", 0.0054, 0.3402, 0.5818], ["Ga", 0.1672, 0.6664, 0.5391], ["Ga", 0.3341, 0.0002, 0.5392], ["Ga", 0.1679, 0.1675, 0.5387], ["Ga", 0.3347, 0.5014, 0.5397], ["Ga", 0.4996, 0.8325, 0.5394], ["Ga", 0.4995, 0.3357, 0.5398], ["Ga", 0.6653, 0.6662, 0.5387], ["Ga", 0.8347, 0.002, 0.539], ["Ga", 0.6683, 0.1668, 0.5401], ["Ga", 0.834, 0.5002, 0.5387], ["Ga", 0.0011, 0.8337, 0.5379], ["Ga", 0.0004, 0.3341, 0.5399], ["N", 0.0, 0.5, 0.5257], ["N", 0.1667, 0.8333, 0.5257], ["N", 0.0, 0.0, 0.5257], ["N", 0.1667, 0.3333, 0.5257], ["N", 0.3333, 0.6667, 0.5257], ["N", 0.3333, 0.1667, 0.5257], ["N", 0.5, 0.5, 0.5257], ["N", 0.6667, 0.8333, 0.5257], ["N", 0.5, 0.0, 0.5257], ["N", 0.6667, 0.3333, 0.5257], ["N", 0.8333, 0.6667, 0.5257], ["N", 0.8333, 0.1667, 0.5257], ["Ga", 0.0, 0.5, 0.4842], ["Ga", 0.1667, 0.8333, 0.4842], ["Ga", 0.0, 0.0, 0.4842], ["Ga", 0.1667, 0.3333, 0.4842], ["Ga", 0.3333, 0.6667, 0.4842], ["Ga", 0.3333, 0.1667, 0.4842], ["Ga", 0.5, 0.5, 0.4842], ["Ga", 0.6667, 0.8333, 0.4842], ["Ga", 0.5, 0.0, 0.4842], ["Ga", 0.6667, 0.3333, 0.4842], ["Ga", 0.8333, 0.6667, 0.4842], ["Ga", 0.8333, 0.1667, 0.4842], ["N", 0.1667, 0.6667, 0.4707], ["N", 0.3333, 1.0, 0.4707], ["N", 0.1667, 0.1667, 0.4707], ["N", 0.3333, 0.5, 0.4707], ["N", 0.5, 0.8333, 0.4707], ["N", 0.5, 0.3333, 0.4707], ["N", 0.6667, 0.6667, 0.4707], ["N", 0.8333, 1.0, 0.4707], ["N", 0.6667, 0.1667, 0.4707], ["N", 0.8333, 0.5, 0.4707], ["N", 0.0, 0.8333, 0.4707], ["N", 1.0, 0.3333, 0.4707], ["Ga", 0.1667, 0.6667, 0.4292], ["Ga", 0.3333, 1.0, 0.4292], ["Ga", 0.1667, 0.1667, 0.4292], ["Ga", 0.3333, 0.5, 0.4292], ["Ga", 0.5, 0.8333, 0.4292], ["Ga", 0.5, 0.3333, 0.4292], ["Ga", 0.6667, 0.6667, 0.4292], ["Ga", 0.8333, 1.0, 0.4292], ["Ga", 0.6667, 0.1667, 0.4292], ["Ga", 0.8333, 0.5, 0.4292], ["Ga", 0.0, 0.8333, 0.4292], ["Ga", 1.0, 0.3333, 0.4292], ["N", 0.0, 0.5, 0.4157], ["N", 0.1667, 0.8333, 0.4157], ["N", 0.0, 0.0, 0.4157], ["N", 0.1667, 0.3333, 0.4157], ["N", 0.3333, 0.6667, 0.4157], ["N", 0.3333, 0.1667, 0.4157], ["N", 0.5, 0.5, 0.4157], ["N", 0.6667, 0.8333, 0.4157], ["N", 0.5, 0.0, 0.4157], ["N", 0.6667, 0.3333, 0.4157], ["N", 0.8333, 0.6667, 0.4157], ["N", 0.8333, 0.1667, 0.4157], ["Ga", 0.0, 0.5, 0.3742], ["Ga", 0.1667, 0.8333, 0.3742], ["Ga", 0.0, 0.0, 0.3742], ["Ga", 0.1667, 0.3333, 0.3742], ["Ga", 0.3333, 0.6667, 0.3742], ["Ga", 0.3333, 0.1667, 0.3742], ["Ga", 0.5, 0.5, 0.3742], ["Ga", 0.6667, 0.8333, 0.3742], ["Ga", 0.5, 0.0, 0.3742], ["Ga", 0.6667, 0.3333, 0.3742], ["Ga", 0.8333, 0.6667, 0.3742], ["Ga", 0.8333, 0.1667, 0.3742], ["N", 0.1667, 0.6667, 0.3606], ["N", 0.3333, 1.0, 0.3606], ["N", 0.1667, 0.1667, 0.3606], ["N", 0.3333, 0.5, 0.3606], ["N", 0.5, 0.8333, 0.3606], ["N", 0.5, 0.3333, 0.3606], ["N", 0.6667, 0.6667, 0.3606], ["N", 0.8333, 1.0, 0.3606], ["N", 0.6667, 0.1667, 0.3606], ["N", 0.8333, 0.5, 0.3606], ["N", 0.0, 0.8333, 0.3606], ["N", 1.0, 0.3333, 0.3606], ["H", 0.3333, 1.0, 0.339], ["H", 0.1667, 0.1667, 0.339], ["H", 0.3333, 0.5, 0.339], ["H", 0.5, 0.8333, 0.339], ["H", 0.6667, 0.6667, 0.339], ["H", 0.6667, 0.1667, 0.339], ["H", 0.8333, 0.5, 0.339], ["H", 0.0, 0.8333, 0.339], ["H", 1.0, 0.3333, 0.339], ["Ga", 0.9916, 0.5021, 0.0017], ["Ga", 0.166, 0.8309, 0.0], ["Ga", 0.9937, 0.997, 0.9994], ["Ga", 0.1618, 0.3297, 0.001], ["Ga", 0.3288, 0.665, 0.9966], ["Ga", 0.327, 0.1634, 0.0012], ["Ga", 0.496, 0.4994, 0.0033], ["Ga", 0.665, 0.8421, 0.0017], ["Ga", 0.4984, 0.0029, 0.9962], ["Ga", 0.6557, 0.3304, 0.9984], ["Ga", 0.8289, 0.6685, 0.0029], ["Ga", 0.83, 0.171, 0.9992], ["N", 0.1641, 0.6637, 0.0133], ["N", 0.3325, 0.9983, 0.0134], ["N", 0.1596, 0.1629, 0.0143], ["N", 0.3269, 0.4999, 0.0133], ["N", 0.4928, 0.8329, 0.0119], ["N", 0.4945, 0.3309, 0.0147], ["N", 0.6626, 0.6713, 0.0143], ["N", 0.8342, 0.0081, 0.0139], ["N", 0.6639, 0.1687, 0.0127], ["N", 0.823, 0.4975, 0.0138], ["N", 0.9984, 0.8321, 0.0141], ["N", 0.9959, 0.3364, 0.0131], ["Ga", 0.1673, 0.6667, 0.0548], ["Ga", 0.3341, 0.9997, 0.0546], ["Ga", 0.1658, 0.1658, 0.0552], ["Ga", 0.3318, 0.5006, 0.0549], ["Ga", 0.498, 0.8334, 0.054], ["Ga", 0.4998, 0.3323, 0.0555], ["Ga", 0.6662, 0.6677, 0.0557], ["Ga", 0.8345, 0.0019, 0.0551], ["Ga", 0.666, 0.1665, 0.0542], ["Ga", 0.8313, 0.4988, 0.0553], ["Ga", 0.0009, 0.834, 0.0552], ["Ga", 0.9991, 0.3332, 0.0549], ["N", 0.0, 0.5, 0.0686], ["N", 0.1667, 0.8333, 0.0686], ["N", 0.0, 0.0, 0.0686], ["N", 0.1667, 0.3333, 0.0686], ["N", 0.3333, 0.6667, 0.0686], ["N", 0.3333, 0.1667, 0.0686], ["N", 0.5, 0.5, 0.0686], ["N", 0.6667, 0.8333, 0.0686], ["N", 0.5, 0.0, 0.0686], ["N", 0.6667, 0.3333, 0.0686], ["N", 0.8333, 0.6667, 0.0686], ["N", 0.8333, 0.1667, 0.0686], ["Ga", 0.0, 0.5, 0.11], ["Ga", 0.1667, 0.8333, 0.11], ["Ga", 0.0, 0.0, 0.11], ["Ga", 0.1667, 0.3333, 0.11], ["Ga", 0.3333, 0.6667, 0.11], ["Ga", 0.3333, 0.1667, 0.11], ["Ga", 0.5, 0.5, 0.11], ["Ga", 0.6667, 0.8333, 0.11], ["Ga", 0.5, 0.0, 0.11], ["Ga", 0.6667, 0.3333, 0.11], ["Ga", 0.8333, 0.6667, 0.11], ["Ga", 0.8333, 0.1667, 0.11], ["N", 0.1667, 0.6667, 0.1236], ["N", 0.3333, 1.0, 0.1236], ["N", 0.1667, 0.1667, 0.1236], ["N", 0.3333, 0.5, 0.1236], ["N", 0.5, 0.8333, 0.1236], ["N", 0.5, 0.3333, 0.1236], ["N", 0.6667, 0.6667, 0.1236], ["N", 0.8333, 1.0, 0.1236], ["N", 0.6667, 0.1667, 0.1236], ["N", 0.8333, 0.5, 0.1236], ["N", 0.0, 0.8333, 0.1236], ["N", 1.0, 0.3333, 0.1236], ["Ga", 0.1667, 0.6667, 0.165], ["Ga", 0.3333, 1.0, 0.165], ["Ga", 0.1667, 0.1667, 0.165], ["Ga", 0.3333, 0.5, 0.165], ["Ga", 0.5, 0.8333, 0.165], ["Ga", 0.5, 0.3333, 0.165], ["Ga", 0.6667, 0.6667, 0.165], ["Ga", 0.8333, 1.0, 0.165], ["Ga", 0.6667, 0.1667, 0.165], ["Ga", 0.8333, 0.5, 0.165], ["Ga", 0.0, 0.8333, 0.165], ["Ga", 1.0, 0.3333, 0.165], ["N", 0.0, 0.5, 0.1786], ["N", 0.1667, 0.8333, 0.1786], ["N", 0.0, 0.0, 0.1786], ["N", 0.1667, 0.3333, 0.1786], ["N", 0.3333, 0.6667, 0.1786], ["N", 0.3333, 0.1667, 0.1786], ["N", 0.5, 0.5, 0.1786], ["N", 0.6667, 0.8333, 0.1786], ["N", 0.5, 0.0, 0.1786], ["N", 0.6667, 0.3333, 0.1786], ["N", 0.8333, 0.6667, 0.1786], ["N", 0.8333, 0.1667, 0.1786], ["Ga", 0.0, 0.5, 0.22], ["Ga", 0.1667, 0.8333, 0.22], ["Ga", 0.0, 0.0, 0.22], ["Ga", 0.1667, 0.3333, 0.22], ["Ga", 0.3333, 0.6667, 0.22], ["Ga", 0.3333, 0.1667, 0.22], ["Ga", 0.5, 0.5, 0.22], ["Ga", 0.6667, 0.8333, 0.22], ["Ga", 0.5, 0.0, 0.22], ["Ga", 0.6667, 0.3333, 0.22], ["Ga", 0.8333, 0.6667, 0.22], ["Ga", 0.8333, 0.1667, 0.22], ["N", 0.1667, 0.6667, 0.2336], ["N", 0.3333, 1.0, 0.2336], ["N", 0.1667, 0.1667, 0.2336], ["N", 0.3333, 0.5, 0.2336], ["N", 0.5, 0.8333, 0.2336], ["N", 0.5, 0.3333, 0.2336], ["N", 0.6667, 0.6667, 0.2336], ["N", 0.8333, 1.0, 0.2336], ["N", 0.6667, 0.1667, 0.2336], ["N", 0.8333, 0.5, 0.2336], ["N", 0.0, 0.8333, 0.2336], ["N", 1.0, 0.3333, 0.2336], ["H", 0.3333, 1.0, 0.2552], ["H", 0.1667, 0.1667, 0.2552], ["H", 0.3333, 0.5, 0.2552], ["H", 0.5, 0.8333, 0.2552], ["H", 0.6667, 0.6667, 0.2552], ["H", 0.6667, 0.1667, 0.2552], ["H", 0.8333, 0.5, 0.2552], ["H", 0.0, 0.8333, 0.2552], ["H", 1.0, 0.3333, 0.2552], ["O", 0.2863, 0.924, 0.6745], ["O", 0.8741, 0.7768, 0.746], ["N", 0.1669, 0.8206, 0.9596], ["O", 0.8834, 0.8335, 0.9083], ["O", 0.9522, 0.2865, 0.7566], ["O", 0.0571, 0.0311, 0.7852], ["Ta", 0.4565, 0.528, 0.8335], ["Ga", 0.8324, 0.1769, 0.877], ["O", 0.0066, 0.0912, 0.7301], ["O", 0.4344, 0.3769, 0.6702], ["O", 0.6847, 0.3511, 0.8481], ["N", 0.9588, 0.1485, 0.9022], ["Ga", 0.1128, 0.4131, 0.8348], ["Ta", 0.432, 0.314, 0.9409], ["N", 0.2645, 0.7262, 0.7051], ["Ta", 0.0556, 0.0461, 0.8858], ["O", 0.7915, 0.2815, 0.8005], ["Ga", 0.9574, 0.9083, 0.7137], ["N", 0.9849, 0.5281, 0.7396], ["O", 0.1508, 0.5041, 0.6716], ["N", 0.3044, 0.6433, 0.9553], ["O", 0.3219, 0.675, 0.6368], ["O", 0.7083, 0.8683, 0.6315], ["Ta", 0.6834, 0.8731, 0.821], ["O", 0.5608, 0.84, 0.7434], ["O", 0.8167, 0.0437, 0.7853], ["O", 0.5926, 0.6822, 0.9249], ["N", 0.3078, 0.1545, 0.9613], ["O", 0.6794, 0.166, 0.7491], ["O", 0.48, 0.4806, 0.9645], ["Ta", 0.8647, 0.4492, 0.8293], ["Ga", 0.0616, 0.8972, 0.7646], ["Ga", 0.1773, 0.6003, 0.7365], ["Ga", 0.9719, 0.3726, 0.6551], ["N", 0.5547, 0.1798, 0.6821], ["Ga", 0.8205, 0.531, 0.646], ["O", 0.3916, 0.5966, 0.797], ["O", 0.066, 0.4538, 0.9209], ["Ga", 0.5906, 0.5646, 0.6715], ["O", 0.4465, 0.4081, 0.8047], ["N", 0.9296, 0.3373, 0.851], ["Ta", 0.8362, 0.367, 0.7618], ["O", 0.9701, 0.5333, 0.9617], ["Ga", 0.1653, 0.7115, 0.8003], ["Ta", 0.7548, 0.6434, 0.7747], ["O", 0.1982, 0.1909, 0.8667], ["Ga", 0.1908, 0.9943, 0.6507], ["O", 0.5609, 0.7306, 0.8444], ["Ga", 0.5258, 0.7807, 0.6467], ["O", 0.3398, 0.5862, 0.7424], ["N", 0.7108, 0.3897, 0.7338], ["Ta", 0.1444, 0.6569, 0.9404], ["Ga", 0.067, 0.1612, 0.6489], ["O", 0.1585, 0.8187, 0.6323], ["Ta", 0.2121, 0.2034, 0.7187], ["N", 0.7784, 0.0367, 0.846], ["Ga", 0.8598, 0.1769, 0.8182], ["Ta", 0.9426, 0.7071, 0.8856], ["O", 0.0633, 0.5248, 0.8107], ["Ga", 0.4889, 0.0022, 0.668], ["O", 0.097, 0.7124, 0.9046], ["N", 0.0255, 0.9909, 0.6318], ["O", 0.352, 0.143, 0.6328], ["O", 0.7986, 0.6573, 0.9624], ["Ga", 0.7974, 0.5017, 0.9445], ["O", 0.0538, 0.2618, 0.8084], ["O", 0.4708, 0.6199, 0.6884], ["Ta", 0.5459, 0.1992, 0.7221], ["Ga", 0.3209, 0.3705, 0.8799], ["N", 0.9303, 0.6249, 0.8494], ["Ga", 0.3904, 0.4612, 0.7703], ["O", 0.2588, 0.7438, 0.7672], ["O", 0.1641, 0.0197, 0.9114], ["N", 0.748, 0.7547, 0.8032], ["N", 0.986, 0.5267, 0.635], ["O", 0.866, 0.3616, 0.686], ["Ga", 0.5049, 0.2734, 0.6554], ["N", 0.7357, 0.5368, 0.6809], ["O", 0.5394, 0.8768, 0.6808], ["Ta", 0.0034, 0.2766, 0.9342], ["O", 0.4321, 0.0103, 0.7321], ["Ga", 0.4505, 0.7457, 0.7114], ["O", 0.9819, 0.9553, 0.9609], ["N", 0.6404, 0.3357, 0.9569], ["N", 0.2288, 0.2979, 0.7557], ["O", 0.0234, 0.765, 0.7918], ["O", 0.8043, 0.5031, 0.7897], ["Ta", 0.3098, 0.4668, 0.6616], ["Ga", 0.658, 0.1772, 0.9406], ["Ta", 0.1674, 0.6932, 0.6634], ["O", 0.5088, 0.4475, 0.8642], ["O", 0.2239, 0.8343, 0.829], ["N", 0.9929, 0.885, 0.8609], ["O", 0.528, 0.0242, 0.9583], ["Ga", 0.2609, 0.8916, 0.716], ["O", 0.2232, 0.3468, 0.6959], ["Ga", 0.4066, 0.5674, 0.9376], ["O", 0.1222, 0.2888, 0.9627], ["Ta", 0.0417, 0.1831, 0.7706], ["O", 0.0174, 0.6718, 0.6848], ["N", 0.2004, 0.3355, 0.6333], ["Ta", 0.6549, 0.3511, 0.887], ["Ta", 0.7674, 0.7879, 0.9408], ["O", 0.5113, 0.9582, 0.6319], ["O", 0.8305, 0.6875, 0.6294], ["N", 0.7873, 0.5341, 0.9047], ["Ga", 0.156, 0.98, 0.9487], ["O", 0.3987, 0.2393, 0.7238], ["N", 0.5009, 0.5847, 0.6366], ["Ga", 0.4245, 0.7361, 0.7721], ["O", 0.6608, 0.3677, 0.6314], ["O", 0.8378, 0.211, 0.9582], ["Ga", 0.854, 0.8496, 0.6476], ["O", 0.481, 0.2566, 0.906], ["Ta", 0.8562, 0.5004, 0.7058], ["Ga", 0.0566, 0.8265, 0.831], ["O", 0.5802, 0.5549, 0.7583], ["N", 0.7175, 0.2256, 0.9011], ["O", 0.8355, 0.8485, 0.6855], ["N", 0.3342, 0.394, 0.9185], ["N", 0.2813, 0.47, 0.8512], ["O", 0.7109, 0.8848, 0.9638], ["N", 0.142, 0.9563, 0.728], ["Ga", 0.6617, 0.0053, 0.7634], ["O", 0.1424, 0.0965, 0.6791], ["O", 0.9134, 0.1986, 0.6387], ["O", 0.5535, 0.8939, 0.796]]}, "structure_after_r2scan": {"lattice_angstrom": [[9.567, 5.524, 0.0], [-9.567, 5.524, 0.0], [0.0, 0.0, 47.217]], "sites_fractional": [["Ga", 0.0042, 0.5046, 0.5949], ["Ga", 0.1679, 0.8294, 0.5936], ["Ga", 0.0085, 0.9976, 0.5923], ["Ga", 0.1768, 0.3341, 0.595], ["Ga", 0.3373, 0.6728, 0.5951], ["Ga", 0.3385, 0.1651, 0.5945], ["Ga", 0.5046, 0.51, 0.5984], ["Ga", 0.6748, 0.838, 0.593], ["Ga", 0.5071, 0.0025, 0.5946], ["Ga", 0.6684, 0.3342, 0.593], ["Ga", 0.8354, 0.6691, 0.5907], ["Ga", 0.8457, 0.1697, 0.5971], ["N", 0.1709, 0.6666, 0.5804], ["N", 0.337, 0.9978, 0.5808], ["N", 0.1738, 0.1672, 0.5801], ["N", 0.3379, 0.5055, 0.5819], ["N", 0.5057, 0.8352, 0.5808], ["N", 0.5006, 0.3383, 0.5821], ["N", 0.6675, 0.6682, 0.5799], ["N", 0.8421, 0.0055, 0.581], ["N", 0.6784, 0.1711, 0.5814], ["N", 0.8362, 0.5007, 0.5801], ["N", 0.0051, 0.8314, 0.5787], ["N", 0.008, 0.3369, 0.5822], ["Ga", 0.1674, 0.6665, 0.5392], ["Ga", 0.3339, 0.9997, 0.5395], ["Ga", 0.1681, 0.1673, 0.5391], ["Ga", 0.3344, 0.5011, 0.5402], ["Ga", 0.5002, 0.8332, 0.5395], ["Ga", 0.4995, 0.3348, 0.5401], ["Ga", 0.6653, 0.6659, 0.5391], ["Ga", 0.8344, 0.0015, 0.5394], ["Ga", 0.6689, 0.1672, 0.5398], ["Ga", 0.834, 0.4998, 0.5389], ["Ga", 0.0011, 0.8332, 0.5382], ["Ga", 0.0009, 0.3335, 0.5402], ["N", 0.0, 0.5, 0.5257], ["N", 0.1667, 0.8333, 0.5257], ["N", 0.0, 0.0, 0.5257], ["N", 0.1667, 0.3333, 0.5257], ["N", 0.3333, 0.6667, 0.5257], ["N", 0.3333, 0.1667, 0.5257], ["N", 0.5, 0.5, 0.5257], ["N", 0.6667, 0.8333, 0.5257], ["N", 0.5, 0.0, 0.5257], ["N", 0.6667, 0.3333, 0.5257], ["N", 0.8333, 0.6667, 0.5257], ["N", 0.8333, 0.1667, 0.5257], ["Ga", 0.0, 0.5, 0.4842], ["Ga", 0.1667, 0.8333, 0.4842], ["Ga", 0.0, 0.0, 0.4842], ["Ga", 0.1667, 0.3333, 0.4842], ["Ga", 0.3333, 0.6667, 0.4842], ["Ga", 0.3333, 0.1667, 0.4842], ["Ga", 0.5, 0.5, 0.4842], ["Ga", 0.6667, 0.8333, 0.4842], ["Ga", 0.5, 0.0, 0.4842], ["Ga", 0.6667, 0.3333, 0.4842], ["Ga", 0.8333, 0.6667, 0.4842], ["Ga", 0.8333, 0.1667, 0.4842], ["N", 0.1667, 0.6667, 0.4707], ["N", 0.3333, 1.0, 0.4707], ["N", 0.1667, 0.1667, 0.4707], ["N", 0.3333, 0.5, 0.4707], ["N", 0.5, 0.8333, 0.4707], ["N", 0.5, 0.3333, 0.4707], ["N", 0.6667, 0.6667, 0.4707], ["N", 0.8333, 1.0, 0.4707], ["N", 0.6667, 0.1667, 0.4707], ["N", 0.8333, 0.5, 0.4707], ["N", 0.0, 0.8333, 0.4707], ["N", 1.0, 0.3333, 0.4707], ["Ga", 0.1667, 0.6667, 0.4292], ["Ga", 0.3333, 1.0, 0.4292], ["Ga", 0.1667, 0.1667, 0.4292], ["Ga", 0.3333, 0.5, 0.4292], ["Ga", 0.5, 0.8333, 0.4292], ["Ga", 0.5, 0.3333, 0.4292], ["Ga", 0.6667, 0.6667, 0.4292], ["Ga", 0.8333, 1.0, 0.4292], ["Ga", 0.6667, 0.1667, 0.4292], ["Ga", 0.8333, 0.5, 0.4292], ["Ga", 0.0, 0.8333, 0.4292], ["Ga", 1.0, 0.3333, 0.4292], ["N", 0.0, 0.5, 0.4157], ["N", 0.1667, 0.8333, 0.4157], ["N", 0.0, 0.0, 0.4157], ["N", 0.1667, 0.3333, 0.4157], ["N", 0.3333, 0.6667, 0.4157], ["N", 0.3333, 0.1667, 0.4157], ["N", 0.5, 0.5, 0.4157], ["N", 0.6667, 0.8333, 0.4157], ["N", 0.5, 0.0, 0.4157], ["N", 0.6667, 0.3333, 0.4157], ["N", 0.8333, 0.6667, 0.4157], ["N", 0.8333, 0.1667, 0.4157], ["Ga", 0.0, 0.5, 0.3742], ["Ga", 0.1667, 0.8333, 0.3742], ["Ga", 0.0, 0.0, 0.3742], ["Ga", 0.1667, 0.3333, 0.3742], ["Ga", 0.3333, 0.6667, 0.3742], ["Ga", 0.3333, 0.1667, 0.3742], ["Ga", 0.5, 0.5, 0.3742], ["Ga", 0.6667, 0.8333, 0.3742], ["Ga", 0.5, 0.0, 0.3742], ["Ga", 0.6667, 0.3333, 0.3742], ["Ga", 0.8333, 0.6667, 0.3742], ["Ga", 0.8333, 0.1667, 0.3742], ["N", 0.1667, 0.6667, 0.3606], ["N", 0.3333, 1.0, 0.3606], ["N", 0.1667, 0.1667, 0.3606], ["N", 0.3333, 0.5, 0.3606], ["N", 0.5, 0.8333, 0.3606], ["N", 0.5, 0.3333, 0.3606], ["N", 0.6667, 0.6667, 0.3606], ["N", 0.8333, 1.0, 0.3606], ["N", 0.6667, 0.1667, 0.3606], ["N", 0.8333, 0.5, 0.3606], ["N", 0.0, 0.8333, 0.3606], ["N", 1.0, 0.3333, 0.3606], ["H", 0.3333, 1.0, 0.339], ["H", 0.1667, 0.1667, 0.339], ["H", 0.3333, 0.5, 0.339], ["H", 0.5, 0.8333, 0.339], ["H", 0.6667, 0.6667, 0.339], ["H", 0.6667, 0.1667, 0.339], ["H", 0.8333, 0.5, 0.339], ["H", 0.0, 0.8333, 0.339], ["H", 1.0, 0.3333, 0.339], ["Ga", 0.991, 0.5008, 0.0013], ["Ga", 0.165, 0.8285, 0.9993], ["Ga", 0.993, 0.9949, 0.9988], ["Ga", 0.1603, 0.3274, 0.0008], ["Ga", 0.3274, 0.6621, 0.9961], ["Ga", 0.3258, 0.1609, 0.0008], ["Ga", 0.4947, 0.497, 0.0032], ["Ga", 0.6644, 0.8397, 0.001], ["Ga", 0.4981, 0.001, 0.9964], ["Ga", 0.6557, 0.3287, 0.9988], ["Ga", 0.8281, 0.6671, 0.0024], ["Ga", 0.8291, 0.1695, 0.9992], ["N", 0.1636, 0.6622, 0.0131], ["N", 0.3313, 0.996, 0.0132], ["N", 0.1587, 0.1607, 0.0141], ["N", 0.326, 0.4977, 0.0132], ["N", 0.4924, 0.8306, 0.0117], ["N", 0.4932, 0.3288, 0.0146], ["N", 0.6615, 0.6692, 0.0141], ["N", 0.8334, 0.0059, 0.0136], ["N", 0.6634, 0.1668, 0.013], ["N", 0.823, 0.4969, 0.0138], ["N", 0.9978, 0.8305, 0.0138], ["N", 0.9953, 0.3352, 0.0131], ["Ga", 0.1673, 0.6666, 0.0545], ["Ga", 0.3339, 0.9993, 0.0544], ["Ga", 0.1656, 0.1655, 0.055], ["Ga", 0.3316, 0.5004, 0.0547], ["Ga", 0.4979, 0.8331, 0.0538], ["Ga", 0.4994, 0.332, 0.0554], ["Ga", 0.6662, 0.6676, 0.0555], ["Ga", 0.8344, 0.0017, 0.0548], ["Ga", 0.6658, 0.1663, 0.0543], ["Ga", 0.8314, 0.4989, 0.0552], ["Ga", 0.0008, 0.8338, 0.055], ["Ga", 0.999, 0.3332, 0.0548], ["N", 0.0, 0.5, 0.0686], ["N", 0.1667, 0.8333, 0.0686], ["N", 0.0, 0.0, 0.0686], ["N", 0.1667, 0.3333, 0.0686], ["N", 0.3333, 0.6667, 0.0686], ["N", 0.3333, 0.1667, 0.0686], ["N", 0.5, 0.5, 0.0686], ["N", 0.6667, 0.8333, 0.0686], ["N", 0.5, 0.0, 0.0686], ["N", 0.6667, 0.3333, 0.0686], ["N", 0.8333, 0.6667, 0.0686], ["N", 0.8333, 0.1667, 0.0686], ["Ga", 0.0, 0.5, 0.11], ["Ga", 0.1667, 0.8333, 0.11], ["Ga", 0.0, 0.0, 0.11], ["Ga", 0.1667, 0.3333, 0.11], ["Ga", 0.3333, 0.6667, 0.11], ["Ga", 0.3333, 0.1667, 0.11], ["Ga", 0.5, 0.5, 0.11], ["Ga", 0.6667, 0.8333, 0.11], ["Ga", 0.5, 0.0, 0.11], ["Ga", 0.6667, 0.3333, 0.11], ["Ga", 0.8333, 0.6667, 0.11], ["Ga", 0.8333, 0.1667, 0.11], ["N", 0.1667, 0.6667, 0.1236], ["N", 0.3333, 1.0, 0.1236], ["N", 0.1667, 0.1667, 0.1236], ["N", 0.3333, 0.5, 0.1236], ["N", 0.5, 0.8333, 0.1236], ["N", 0.5, 0.3333, 0.1236], ["N", 0.6667, 0.6667, 0.1236], ["N", 0.8333, 1.0, 0.1236], ["N", 0.6667, 0.1667, 0.1236], ["N", 0.8333, 0.5, 0.1236], ["N", 0.0, 0.8333, 0.1236], ["N", 1.0, 0.3333, 0.1236], ["Ga", 0.1667, 0.6667, 0.165], ["Ga", 0.3333, 1.0, 0.165], ["Ga", 0.1667, 0.1667, 0.165], ["Ga", 0.3333, 0.5, 0.165], ["Ga", 0.5, 0.8333, 0.165], ["Ga", 0.5, 0.3333, 0.165], ["Ga", 0.6667, 0.6667, 0.165], ["Ga", 0.8333, 1.0, 0.165], ["Ga", 0.6667, 0.1667, 0.165], ["Ga", 0.8333, 0.5, 0.165], ["Ga", 0.0, 0.8333, 0.165], ["Ga", 1.0, 0.3333, 0.165], ["N", 0.0, 0.5, 0.1786], ["N", 0.1667, 0.8333, 0.1786], ["N", 0.0, 0.0, 0.1786], ["N", 0.1667, 0.3333, 0.1786], ["N", 0.3333, 0.6667, 0.1786], ["N", 0.3333, 0.1667, 0.1786], ["N", 0.5, 0.5, 0.1786], ["N", 0.6667, 0.8333, 0.1786], ["N", 0.5, 0.0, 0.1786], ["N", 0.6667, 0.3333, 0.1786], ["N", 0.8333, 0.6667, 0.1786], ["N", 0.8333, 0.1667, 0.1786], ["Ga", 0.0, 0.5, 0.22], ["Ga", 0.1667, 0.8333, 0.22], ["Ga", 0.0, 0.0, 0.22], ["Ga", 0.1667, 0.3333, 0.22], ["Ga", 0.3333, 0.6667, 0.22], ["Ga", 0.3333, 0.1667, 0.22], ["Ga", 0.5, 0.5, 0.22], ["Ga", 0.6667, 0.8333, 0.22], ["Ga", 0.5, 0.0, 0.22], ["Ga", 0.6667, 0.3333, 0.22], ["Ga", 0.8333, 0.6667, 0.22], ["Ga", 0.8333, 0.1667, 0.22], ["N", 0.1667, 0.6667, 0.2336], ["N", 0.3333, 1.0, 0.2336], ["N", 0.1667, 0.1667, 0.2336], ["N", 0.3333, 0.5, 0.2336], ["N", 0.5, 0.8333, 0.2336], ["N", 0.5, 0.3333, 0.2336], ["N", 0.6667, 0.6667, 0.2336], ["N", 0.8333, 1.0, 0.2336], ["N", 0.6667, 0.1667, 0.2336], ["N", 0.8333, 0.5, 0.2336], ["N", 0.0, 0.8333, 0.2336], ["N", 1.0, 0.3333, 0.2336], ["H", 0.3333, 1.0, 0.2552], ["H", 0.1667, 0.1667, 0.2552], ["H", 0.3333, 0.5, 0.2552], ["H", 0.5, 0.8333, 0.2552], ["H", 0.6667, 0.6667, 0.2552], ["H", 0.6667, 0.1667, 0.2552], ["H", 0.8333, 0.5, 0.2552], ["H", 0.0, 0.8333, 0.2552], ["H", 1.0, 0.3333, 0.2552], ["O", 0.2955, 0.9082, 0.6747], ["O", 0.8772, 0.7658, 0.7456], ["N", 0.1635, 0.8137, 0.9589], ["O", 0.8781, 0.8267, 0.9063], ["O", 0.973, 0.2738, 0.7592], ["O", 0.0753, 0.0022, 0.7912], ["Ta", 0.4602, 0.5074, 0.8339], ["Ga", 0.8267, 0.1626, 0.8784], ["O", 0.012, 0.0629, 0.7347], ["O", 0.4446, 0.349, 0.6735], ["O", 0.6775, 0.3135, 0.8472], ["N", 0.9501, 0.133, 0.9038], ["Ga", 0.1148, 0.398, 0.8365], ["Ta", 0.4348, 0.3076, 0.9411], ["N", 0.2723, 0.7098, 0.7066], ["Ta", 0.0401, 0.0279, 0.8852], ["O", 0.7968, 0.2536, 0.8002], ["Ga", 0.9623, 0.8909, 0.7129], ["N", 0.9907, 0.5106, 0.7412], ["O", 0.1779, 0.5014, 0.6686], ["N", 0.2983, 0.6333, 0.9549], ["O", 0.3469, 0.7109, 0.635], ["O", 0.6968, 0.8453, 0.6324], ["Ta", 0.6874, 0.8509, 0.8227], ["O", 0.566, 0.8193, 0.7445], ["O", 0.8311, 0.0228, 0.7862], ["O", 0.5897, 0.6731, 0.9249], ["N", 0.3067, 0.1471, 0.9608], ["O", 0.6974, 0.1445, 0.7485], ["O", 0.4746, 0.4727, 0.9645], ["Ta", 0.8553, 0.4234, 0.8294], ["Ga", 0.063, 0.8769, 0.7634], ["Ga", 0.1842, 0.5873, 0.7387], ["Ga", 0.9891, 0.3683, 0.6544], ["N", 0.5619, 0.1599, 0.6841], ["Ga", 0.8299, 0.523, 0.6466], ["O", 0.4118, 0.5828, 0.7978], ["O", 0.0623, 0.4448, 0.9206], ["Ga", 0.5966, 0.5373, 0.6726], ["O", 0.4395, 0.3784, 0.8062], ["N", 0.928, 0.3118, 0.8507], ["Ta", 0.8424, 0.3462, 0.7626], ["O", 0.9687, 0.5297, 0.9615], ["Ga", 0.1512, 0.6988, 0.8024], ["Ta", 0.7709, 0.6303, 0.7757], ["O", 0.1839, 0.1762, 0.8666], ["Ga", 0.1917, 0.9816, 0.6515], ["O", 0.5671, 0.7096, 0.8461], ["Ga", 0.5218, 0.7339, 0.6503], ["O", 0.3457, 0.5677, 0.7439], ["N", 0.7214, 0.3678, 0.7341], ["Ta", 0.1406, 0.6507, 0.9392], ["Ga", 0.0625, 0.1433, 0.6498], ["O", 0.1554, 0.8101, 0.6332], ["Ta", 0.2189, 0.1732, 0.722], ["N", 0.7854, 0.0138, 0.8478], ["Ga", 0.8671, 0.1571, 0.8205], ["Ta", 0.9416, 0.6975, 0.8829], ["O", 0.0657, 0.5133, 0.814], ["Ga", 0.5021, 0.9863, 0.6673], ["O", 0.0949, 0.7007, 0.9029], ["N", 0.0231, 0.9779, 0.6319], ["O", 0.3488, 0.1342, 0.6338], ["O", 0.7956, 0.6536, 0.9622], ["Ga", 0.7941, 0.4971, 0.9442], ["O", 0.0643, 0.2413, 0.8106], ["O", 0.4763, 0.6014, 0.6884], ["Ta", 0.5564, 0.1767, 0.7237], ["Ga", 0.3182, 0.3507, 0.8801], ["N", 0.9027, 0.5859, 0.851], ["Ga", 0.4019, 0.4423, 0.7712], ["O", 0.2585, 0.7197, 0.7706], ["O", 0.1553, 0.009, 0.9103], ["N", 0.7541, 0.735, 0.8043], ["N", 0.9959, 0.5211, 0.6353], ["O", 0.8903, 0.3496, 0.6867], ["Ga", 0.5135, 0.2466, 0.6554], ["N", 0.7491, 0.5231, 0.6822], ["O", 0.5409, 0.8545, 0.6803], ["Ta", 0.9986, 0.2686, 0.9345], ["O", 0.4418, 0.989, 0.7344], ["Ga", 0.4551, 0.7266, 0.7127], ["O", 0.9797, 0.9496, 0.9604], ["N", 0.6394, 0.3316, 0.9577], ["N", 0.2362, 0.2715, 0.7578], ["O", 0.0067, 0.7347, 0.7895], ["O", 0.8044, 0.4744, 0.79], ["Ta", 0.3123, 0.4255, 0.6656], ["Ga", 0.6553, 0.1737, 0.9404], ["Ta", 0.1816, 0.6872, 0.6634], ["O", 0.5136, 0.424, 0.8648], ["O", 0.2151, 0.849, 0.8251], ["N", 0.9905, 0.8714, 0.8583], ["O", 0.5269, 0.02, 0.9585], ["Ga", 0.2744, 0.8783, 0.7163], ["O", 0.2224, 0.3173, 0.6987], ["Ga", 0.402, 0.5576, 0.9371], ["O", 0.1189, 0.283, 0.9628], ["Ta", 0.046, 0.1633, 0.7732], ["O", 0.0304, 0.6554, 0.6859], ["N", 0.205, 0.315, 0.6346], ["Ta", 0.6558, 0.3515, 0.8855], ["Ta", 0.766, 0.7824, 0.9397], ["O", 0.5503, 0.028, 0.6313], ["O", 0.8288, 0.6743, 0.63], ["N", 0.7823, 0.5297, 0.9054], ["Ga", 0.1537, 0.9742, 0.9477], ["O", 0.4058, 0.214, 0.7259], ["N", 0.4959, 0.5512, 0.6382], ["Ga", 0.4282, 0.7195, 0.7738], ["O", 0.667, 0.3592, 0.632], ["O", 0.8349, 0.2073, 0.9587], ["Ga", 0.8517, 0.8371, 0.6476], ["O", 0.4879, 0.2526, 0.907], ["Ta", 0.8692, 0.4822, 0.7064], ["Ga", 0.0721, 0.8857, 0.8229], ["O", 0.5932, 0.5321, 0.7603], ["N", 0.717, 0.2233, 0.9014], ["O", 0.8357, 0.8329, 0.6855], ["N", 0.334, 0.3837, 0.9183], ["N", 0.2874, 0.4578, 0.8518], ["O", 0.7085, 0.8775, 0.9631], ["N", 0.1501, 0.9393, 0.7277], ["Ga", 0.6736, 0.9837, 0.7645], ["O", 0.1349, 0.0713, 0.6808], ["O", 0.9202, 0.1926, 0.638], ["O", 0.5636, 0.8779, 0.7971]]}, "definitions": "The barrier for holes is the channel's valence edge less the insulator's, and that for electrons is the insulator's conduction edge less the channel's. By our own rule, the glass's valence edge passes over one filled level for every 20 anions, which in oxides usually puts it 0.2 to 0.7 eV under the highest, and with nitrogen can put it further. Its conduction edge passes over up to as many empty levels that are spread over fewer than ten atoms.", "run_times": ["r²SCAN and HSE06 on the channel's crystal (4 atoms): 11 s on 16 vCPUs (Intel Xeon).", "melt, quench and vibrations of the glass with PET-MAD, 6 runs (114 atoms): 1,334 to 2,526 s each on 4 vCPUs (AMD EPYC, Intel Xeon).", "r²SCAN relaxation of the glass in the DFT code, 6 runs (114 atoms): 153 to 945 s each on 16 vCPUs (Intel Xeon).", "levels of the glass in the DFT code, once with HSE06 and twice with dielectric-dependent PBE0, 6 runs (114 atoms): 460 to 992 s each on 16 vCPUs (Intel Xeon).", "melt and quench of the insulator on the channel with PET-MAD, 10 runs (295 atoms): 1,318 to 2,660 s each on 16 vCPUs (AMD EPYC).", "r²SCAN relaxation of the stack in the DFT code, 10 runs (385 atoms): 457 to 805 s each on 16 vCPUs (Intel Xeon)."]}